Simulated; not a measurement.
{"formula": "Y2ZnS4", "space_group": "Pnma", "property": "point defect", "of": {"defect": "Al on Zn's site"}, "method": {"name": "HSE06 supercell at one k-point, with the atoms held where r²SCAN left them after a search in PBEsol, and corrected for its size", "program": "VASP 6.6.1, with our DFT code for the band gap and the permittivities, and pydefect 0.10.1 for the correction", "known_error": "Twenty donors' levels were 0.13 eV from measured ones on average, but the eight deeper than 0.1 eV were 0.3 off and the worst 1.2."}, "notes": ["Charges from +1 to −1 were calculated, in a supercell of 56 atoms whose images lie 10.1 Å apart. There, at one mean-value k-point, away from Γ, VASP relaxed eleven defect structures with PBEsol, and then, with r²SCAN, the best at each charge that the defect held. A relaxation stops, often at its first step in the second functional, once it is predicted to gain under 4 meV more in the first or 8 meV in the second, and that gain is counted. One that runs out of steps may have up to 50 meV left. The size correction (after Kumagai and Oba) uses a static permittivity of 11.8 to 14.0 by axis.", "Only the nearest neighbours are listed, so longer bonds may be left out.", "The remaining notes are on the crystal's structure and ground state.", "The gap in r²SCAN is typically 20 to 30% too narrow, by our tests."], "caution": "Some of these results are doubtful; see the notes after them.", "values": {"host_band_gap_eV": 3.38, "stable_charges": [1, 0], "transition_levels": [{"charges": "+1/0", "above_valence_band_eV": 3.33, "below_conduction_band_eV": 0.06}]}, "structure": {"cell": {"a": 13.518, "b": 7.892, "c": 6.306}, "sites": [["Y", "4a", 0, 0, 0], ["Y", "4c", 0.2336, 0.25, 0.4947], ["Zn", "4c", 0.4081, 0.25, 0.912], ["S", "4c", 0.0687, 0.25, 0.7414], ["S", "4c", 0.4096, 0.25, 0.2738], ["S", "8d", 0.1679, 0.5158, 0.2463]], "relaxed_in": "r²SCAN", "starting_structure": "a calculated one from the Materials Project"}, "ground_state": {"method": "r²SCAN", "program": "our DFT code", "energy_above_hull_meV_per_atom": 17, "magnetic_order": "none"}, "notes_on_the_results": {"notes": ["VASP then ran HSE06 on four of the defect's structures and on the perfect cell, with the atoms held. Those are the states that were stable in r²SCAN or might become so, and the hybrid hasn't tested any other charge. The valence-band top is the perfect cell's highest level, moved by r²SCAN's step from its k-point to the true top, and the gap of 3.4 eV is HSE06's by our DFT code.", "As the Fermi level rises through the gap, the defect's charge goes from +1 to 0. (+1/0) lies 3.33 eV above the valence-band top and 0.06 eV below the conduction-band bottom. No negative state was found to be stable in the gap (though the crossing (0/−1) lies only 0.21 eV inside the conduction band).", "Counting from the valence-band top, the study from r²SCAN's energies, in the same gap, has (+1/0) at 3.22 eV.", "At a charge of +1, it has 4 S at 2.24 to 2.29 Å, where Zn had 4 S at 2.28 to 2.38 Å. At a charge of 0, with one unpaired electron and 56% of the atoms' spin on four Y, it has 4 S at 2.25 to 2.28 Å, where Zn had 4 S at 2.28 to 2.38 Å.", "At a charge of −1 the extra electrons spread widely from each of the search's usual starting structures that settled in PBEsol, whose conduction band lies too low. So four distorted starting structures were relaxed again at a k-point where that band lies 0.20 eV higher. The lowest structure that kept those electrons localised was relaxed in r²SCAN at the usual k-point, and kept them there too.", "HSE06 often makes so wide a gap too narrow, by a few tenths of an eV or, in the widest, by over 2 eV, so levels may lie further from one edge or both than is given, and one just inside the true gap may be missed.", "The remaining notes are on the crystal's structure and ground state.", "Learned potentials relaxed some other structures of this formula and put them higher, and DFT didn't calculate them, so one may still be lower."]}, "run_times": {"this_property": ["Our DFT code, r²SCAN single point (28 atoms, 18 k-points): 12 s on 4 vCPUs (AMD EPYC 9R45).", "Our DFT code, HSE06 single point (28 atoms, 18 k-points): 1.9 min on 32 vCPUs (AMD EPYC).", "Our DFT code, r²SCAN single point with band energies (28 atoms, 32 k-points, bands at 4 k-points): 35 s on 4 vCPUs (Intel Xeon 6975P-C).", "Our DFT code, r²SCAN DFPT Γ-point phonons, permittivity and Born charges with their ground state (28 atoms, 24 k-points, further k-points of its own for the field's response): 6.5 min on 16 vCPUs (AMD EPYC).", "pydefect, finite-size charge corrections, 16 runs: 2 s each on 4 vCPUs, summing to 32 s.", "Its runs, timed or not, include those on the perfect crystal, and the semilocal search for the defect's structures."]}}